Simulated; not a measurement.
{"material": "amorphous Ta₅₄Zr₃₃Bi₁₃ oxide", "family": "optical oxide films and glasses", "design": {"base": "Ta", "second": "Zr", "second_percent": 33, "third": "Bi", "third_percent": 13, "fourth": null, "fourth_percent": 0}, "nominal_atomic_percent": {"Bi": 4.06, "O": 68.8, "Ta": 16.85, "Zr": 10.3}, "method": "One cell of this glass, which learned potentials quenched from the melt and DFT then relaxed. One cell's values scatter about the glass's. Springs kept the hot anions from pairing. So fast a quench leaves more disorder than a real glass has, and the composition may really crystallise or unmix. VASP then calculated the cells in r²SCAN+rVV10 at one k-point, without spin. A cell counts as relaxed if no force is over 0.15 eV/Å. A learned potential proposes how the ions follow a strain or a field, and directions in which it slides are pinned. That can leave one cell's modulus a fifth too high. The moduli are Voigt's averages, an upper bound. Neighbours are counted within 1.32 times the cation's usual distance to its three nearest anions, and their means are over the cations. The mean bond length averages each kind of bond's median. The formation energy is from the elements' crystals and molecules, whose runs had their own cutoff and k-meshes, with no correction. The electrons' responses are plain r²SCAN's. The spectrum is of independent electrons on a finer mesh, with the empty bands raised by HSE06's shift. Tauc's line is fitted where α is 30,000 to 200,000 per cm, and no gap is given where it ends well below the cells' lowest transitions. The index is at 633 nm, from ε∞ in a finite field, with that spectrum's dispersion.", "check_against_measurements": {"summary": "Against measurements on dense films and bulk glasses of oxides and oxynitrides, this method's mean error, and its root-mean-square error in a change, were: density 1% low and 5% (45 cases); Young's modulus 18% low and 21% (29 cases); index 1% high and 3% (34 cases); dielectric constant κ 3% low and 37% (76 cases); Tauc gap 13% low and 23% (31 cases, and 1 with no value). Over amorphous materials of all sorts, they were 1% high and 2% for 50 bond lengths, and 1% high and 13% for 53 coordination numbers. No formation energy or thermal conductivity was compared.", "properties": {"density": {"bar": "met", "least_change_taken_as_resolved": "12%"}, "Young's modulus": {"bar": "missed, with an error in a change of 21% (23% among films), against a bar of 11% and 64% for predicting no change", "least_change_taken_as_resolved": "26%"}, "refractive index": {"bar": "missed, with an error in a change of 4.1% among films, against a bar of 3.5% and 19% for predicting no change", "least_change_taken_as_resolved": "7%"}, "dielectric constant κ": {"bar": "missed, with an error in a change of 37% (45% among films), against a bar of 15% and 90% for predicting no change", "least_change_taken_as_resolved": "57%"}, "Tauc gap": {"bar": "missed, with an error in a change of 23%, against a bar of 9% and 39% for predicting no change", "least_change_taken_as_resolved": "26%"}, "mean bond length": {"bar": "missed, with an error in a change of 2.7% among films, against a bar of 2% and 22% for predicting no change", "least_change_taken_as_resolved": "4%"}, "mean coordination number": {"bar": "missed, with an error in a change of 13% (15% among films), against a bar of 10% and 69% for predicting no change", "least_change_taken_as_resolved": "17%"}}}, "known_limit": "In the comparison with measurements, five of nine films with much La or Zr had a calculated κ of 1.6 to 1.8 times the measured one, though two of LaLuO₃ had a third too little. So a rise in κ that comes from adding either may not be real.", "atoms_in_the_cell": {"Bi": 4, "O": 66, "Ta": 16, "Zr": 10}, "density_g_per_cm3": 7.295, "youngs_modulus_gpa": 90.805, "mean_coordination": 5.967, "mean_bond_length_angstrom": 2.066, "formation_energy_ev_per_atom": -3.059, "static_dielectric_constant": 20.519, "refractive_index": 2.179, "tauc_gap_ev": 4.486, "bulk_modulus_gpa": 58.836, "shear_modulus_gpa": 36.533, "electronic_dielectric_constant": 4.549, "hse06_gap_between_levels_at_gamma_ev": 4.402, "failures": [], "structure_from_the_learned_potential": {"cubic_cell_side_angstrom": 10.952, "positions_angstrom": {"Bi": [[2.235, 10.388, 9.863], [1.827, 1.32, 6.779], [2.997, 10.649, 3.336], [5.628, 5.043, 1.949]], "O": [[6.665, 9.281, 2.05], [4.613, 1.807, 10.053], [4.047, 3.95, 7.739], [2.446, 3.572, 5.302], [7.846, 1.716, 9.748], [0.482, 3.293, 3.207], [4.886, 0.864, 7.305], [0.605, 8.974, 10.164], [0.647, 10.562, 2.58], [10.213, 6.081, 2.929], [9.823, 7.578, 0.309], [2.969, 6.444, 8.006], [1.291, 4.267, 7.791], [8.646, 10.268, 5.233], [4.634, 5.668, 10.143], [2.696, 3.753, 10.092], [10.811, 2.051, 6.145], [4.482, 5.62, 6.058], [0.34, 0.181, 0.345], [5.875, 7.597, 4.109], [7.001, 0.629, 3.862], [0.457, 5.537, 10.218], [9.409, 9.369, 2.707], [6.812, 0.851, 1.102], [4.155, 0.412, 1.5], [2.02, 6.279, 5.331], [8.726, 3.895, 0.763], [9.743, 0.11, 8.572], [10.598, 9.643, 6.517], [0.514, 2.721, 0.439], [10.13, 4.93, 5.354], [10.027, 1.278, 3.684], [1.913, 5.218, 2.364], [6.027, 10.578, 9.784], [9.367, 6.809, 8.636], [5.995, 9.883, 5.42], [3.52, 8.412, 5.779], [7.7, 5.802, 2.628], [7.206, 5.278, 8.229], [7.419, 0.576, 7.211], [0.961, 8.174, 1.707], [1.54, 10.788, 5.175], [8.883, 10.085, 0.077], [4.326, 5.071, 3.639], [4.177, 1.04, 4.546], [3.482, 8.617, 9.941], [0.932, 1.765, 8.991], [6.26, 2.99, 2.411], [8.611, 3.443, 3.929], [7.803, 5.907, 10.541], [6.25, 2.687, 5.688], [9.821, 3.358, 9.33], [6.211, 3.083, 8.452], [6.01, 3.669, 10.894], [3.193, 7.57, 3.174], [2.149, 1.615, 2.744], [7.268, 5.331, 5.439], [0.826, 7.587, 7.892], [6.794, 8.179, 10.427], [3.946, 3.283, 1.575], [0.659, 8.397, 4.541], [5.746, 7.42, 8.078], [8.016, 8.749, 7.96], [8.556, 7.651, 4.696], [9.393, 1.43, 1.301], [2.038, 10.248, 7.765]], "Ta": [[0.31, 1.536, 2.013], [8.893, 10.157, 7.19], [7.067, 9.878, 0.346], [7.483, 7.102, 8.978], [2.603, 4.969, 6.579], [5.148, 1.86, 1.03], [10.58, 9.353, 1.142], [4.218, 7.046, 4.636], [4.465, 3.758, 9.587], [10.321, 3.144, 4.708], [4.212, 7.165, 9.089], [10.939, 7.224, 9.51], [8.682, 5.86, 4.355], [6.235, 1.086, 8.624], [0.829, 3.611, 9.586], [5.764, 0.815, 5.468]], "Zr": [[9.163, 5.75, 1.192], [7.962, 1.903, 2.682], [6.04, 4.369, 6.658], [7.253, 9.185, 4.014], [1.239, 6.886, 3.199], [1.593, 8.689, 6.378], [9.856, 1.333, 10.127], [7.823, 3.893, 9.825], [10.517, 10.143, 4.392], [2.727, 3.703, 3.183]]}}, "structure_relaxed_by_dft": {"cubic_cell_side_angstrom": 10.907, "positions_angstrom": {"Bi": [[2.199, 10.379, 9.83], [1.914, 1.289, 6.747], [2.995, 10.546, 3.344], [5.668, 5.052, 1.909]], "O": [[6.574, 9.249, 2.035], [4.544, 1.808, 10.008], [3.985, 3.966, 7.73], [2.376, 3.622, 5.314], [7.771, 1.674, 9.682], [0.511, 3.274, 3.182], [4.813, 0.868, 7.235], [0.524, 8.956, 10.074], [0.654, 10.482, 2.558], [10.214, 6.041, 2.893], [9.705, 7.561, 0.299], [3.054, 6.535, 7.976], [1.252, 4.386, 7.841], [8.618, 10.259, 5.22], [4.628, 5.672, 10.134], [2.636, 3.821, 10.113], [10.816, 2.014, 6.142], [4.448, 5.621, 6.028], [0.349, 0.164, 0.332], [5.906, 7.54, 4.049], [6.994, 0.677, 3.821], [0.241, 5.458, 10.352], [9.333, 9.354, 2.694], [6.78, 0.846, 1.078], [4.137, 0.35, 1.475], [1.992, 6.342, 5.348], [8.612, 3.758, 0.818], [9.74, 0.158, 8.503], [10.567, 9.533, 6.488], [0.456, 2.707, 0.452], [10.151, 4.935, 5.331], [10.023, 1.281, 3.684], [1.942, 5.19, 2.338], [5.922, 10.511, 9.727], [9.339, 6.749, 8.563], [5.977, 9.845, 5.359], [3.541, 8.431, 5.669], [7.741, 5.746, 2.58], [7.189, 5.24, 8.204], [7.357, 0.554, 7.176], [0.941, 8.112, 1.612], [1.55, 10.739, 5.139], [8.794, 10.026, 0.036], [4.329, 5.056, 3.625], [4.158, 1.076, 4.507], [3.471, 8.618, 9.999], [0.987, 1.781, 8.955], [6.193, 2.977, 2.411], [8.622, 3.453, 3.929], [7.825, 5.831, 10.514], [6.244, 2.69, 5.692], [9.74, 3.307, 9.282], [6.128, 3.077, 8.426], [5.967, 3.647, 10.86], [3.219, 7.541, 3.1], [2.16, 1.573, 2.73], [7.252, 5.324, 5.426], [0.846, 7.469, 7.889], [6.636, 8.09, 10.4], [3.904, 3.267, 1.534], [0.698, 8.373, 4.477], [5.777, 7.382, 8.005], [8.016, 8.751, 8.047], [8.565, 7.628, 4.662], [9.363, 1.32, 1.315], [2.052, 10.164, 7.713]], "Ta": [[0.329, 1.509, 2.03], [8.872, 10.117, 7.172], [6.971, 9.833, 0.33], [7.47, 7.061, 8.972], [2.569, 5.023, 6.593], [5.096, 1.836, 1.031], [10.491, 9.317, 1.115], [4.24, 7.019, 4.58], [4.402, 3.78, 9.583], [10.338, 3.134, 4.721], [4.278, 7.221, 9.116], [10.875, 7.169, 9.495], [8.673, 5.822, 4.325], [6.147, 1.078, 8.576], [0.792, 3.597, 9.574], [5.766, 0.825, 5.408]], "Zr": [[9.263, 5.621, 1.136], [7.953, 1.966, 2.624], [6.004, 4.381, 6.639], [7.26, 9.152, 3.968], [1.262, 6.878, 3.132], [1.608, 8.575, 6.349], [9.778, 1.314, 10.106], [7.757, 3.838, 9.77], [10.484, 10.098, 4.391], [2.744, 3.681, 3.176]]}}, "run_times": ["melt and quench on the learned potential PET-MAD-S 1.6 (with VASP's single points, to correct its pressure), 6 runs (96 to 103 atoms): 3,167 to 8,136 s each on 4 vCPUs (AMD EPYC, Intel Xeon).", "r²SCAN+rVV10 relaxation in VASP, 6 runs (96 to 103 atoms): 500 to 2,788 s each on 16 vCPUs (AMD EPYC, Intel Xeon).", "r²SCAN response to a field in VASP, 4 runs (96 to 103 atoms): 1,468 to 2,525 s each on 16 vCPUs (AMD EPYC).", "r²SCAN response to a field in VASP (again, by damped steps, as the Born charges had missed their sum rule), 3 runs (96 atoms): 2,017 to 5,275 s each on 16 vCPUs (AMD EPYC, Intel Xeon).", "r²SCAN+rVV10 force constants in VASP, 4 runs (96 to 103 atoms): 464 to 746 s each on 16 vCPUs (AMD EPYC, Intel Xeon).", "r²SCAN+rVV10 elastic constants in VASP, 6 runs (96 to 103 atoms): 983 to 1,824 s each on 16 vCPUs (AMD EPYC, Intel Xeon).", "HSE06 levels in VASP, 4 runs (96 to 103 atoms): 236 to 358 s each on 16 vCPUs (AMD EPYC, Intel Xeon).", "r²SCAN optical spectrum in VASP, 4 runs (96 to 103 atoms): 523 to 936 s each on 16 vCPUs (AMD EPYC)."]}